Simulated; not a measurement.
{"formula": "Sr3In2F12", "space_group": "P4/mbm", "property": "elastic stiffness", "method": {"name": "r²SCAN, from the stresses under strains of about 1% with the atoms relaxed, at 0 K", "program": "dft", "known_error": "In our tests of r²SCAN on semiconductors and insulators without moments, the bulk modulus was typically 6% from the measured one (167 crystals), and the shear modulus 4%, mostly too high (57)."}, "notes": ["The constants are the independent ones, in Voigt's notation, with x along a and y in the plane of a and b.", "The first three moduli are a polycrystal's, as Hill's means of Reuss's and Voigt's bounds, and they give the sound speeds and the Debye temperature. The hydrostatic bulk modulus is a single crystal's, in the limit of zero pressure. The minimum conductivity is Cahill's estimate of what vibrations alone would carry in the same solid fully disordered, at high temperature, and isn't the crystal's.", "An elastically stable crystal can still have unstable vibrations.", "The remaining notes are on the crystal's structure and ground state.", "The gap of a halide in r²SCAN is typically 25 to 35% too narrow, by our tests."], "caution": "Some of these results are doubtful; see the notes after them.", "values": {"bulk_modulus_GPa": 74.2, "shear_modulus_GPa": 22.8, "young_modulus_GPa": 62.0, "poisson_ratio": 0.36, "elastically_stable": true, "elastic_constants_GPa": {"C11": 114, "C12": 45.0, "C13": 51.7, "C33": 148, "C44": 11.0, "C66": 34.8}, "density_g_per_cm3": 5.27, "hydrostatic_bulk_modulus_GPa": 73.5, "bulk_modulus_bounds_GPa": [73.5, 74.9], "shear_modulus_bounds_GPa": [18.9, 26.6], "universal_anisotropy_index": 2.0, "bulk_over_shear_modulus": 3.26, "young_moduli_along_x_y_z_GPa": [88.8, 88.8, 115], "linear_compressibilities_along_x_y_z_per_TPa": [5.28, 5.28, 3.06], "longitudinal_sound_speed_km_per_s": 4.45, "transverse_sound_speed_km_per_s": 2.08, "mean_sound_speed_km_per_s": 2.34, "debye_temperature_K": 294, "minimum_lattice_thermal_conductivity_W_per_m_K": 0.85}, "structure": {"cell": {"a": 9.121, "c": 5.453}, "sites": [["Sr", "2a", 0, 0, 0], ["Sr", "4h", 0.1786, 0.6786, 0.5], ["In", "4g", 0.3647, 0.8647, 0], ["F", "4f", 0, 0.5, 0.2384], ["F", "4g", 0.1949, 0.6949, 0], ["F", "16l", 0.0587, 0.2162, 0.264]], "relaxed_in": "r²SCAN", "starting_structure": "a calculated one from the Open Quantum Materials Database"}, "ground_state": {"method": "r²SCAN", "program": "dft", "energy_above_hull_meV_per_atom": 16, "magnetic_order": "none"}, "notes_on_the_results": {"notes": ["The crystal is so anisotropic that its polycrystal's shear modulus, and what follows from that, is only a rough guide."]}, "run_times": {"this_property": ["r²SCAN relaxation in a fixed cell for the elastic constants, 5 runs (34 atoms, 54 k-points): from 15 s (2 steps) to 31 s (4 steps) on 16 vCPUs (AMD EPYC), summing to 2.0 min."]}}